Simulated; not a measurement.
{"formula": "Zr3Co6Ge2", "space_group": "Im-3m", "property": "orbital make-up of the electronic states", "method": {"name": "r²SCAN, with Löwdin's projections of the states", "program": "our DFT code", "known_error": "In our tests on 61 crystals, our DFT code and VASP agreed within 0.05 eV on a centre and 1 point on a share nine times in ten, but another choice of orbitals often changes a share by 10 to 60% of itself, and typically moves a centre by 0.1 eV, or by 0.3 for an early metal's d and 0.7 for a metal's p."}, "notes": ["Our DFT code projects the states on free atoms' orbitals, made orthogonal by Löwdin's method, and our own script averages over energy, so counts and shares are approximate.", "A shell's centre is the mean energy of the middle 80% of its filled states, over all its element's atoms, and its marks are the means around their 10% and 90% points. Its count includes its share of the bonds, so a formally empty shell has one too.", "Energies are from the Fermi level, and states are counted down to −12 eV, or −17 for Zr 4d, Ge 4s and Ge 4p. A shell may have gaps between its marks, so its centre is a mean and needn't be a level. Weight in a distant band can pull a mark far out, and the centre too.", "Densities of states are of both spins, and are converged to about 5%, except beside narrow peaks and in dips. Those at the Fermi level are averaged over about 0.1 eV, so beside a steep edge they take in its tail.", "The rest of the states lies in shells that aren't named, such as most elements' outer s, or in no orbital, as between the atoms. Most metals' empty p shells aren't projected on, so their neighbours' counts and shares take in part of that weight.", "The remaining notes are on the crystal's structure and ground state.", "r²SCAN puts the magnetic metals Cr, Fe and Co too low in energy beside many of their compounds, so one that has been made can seem unstable, most of all where that element is among its competing phases.", "r²SCAN can give a metal moments that are too large, or that the real one lacks, and can choose the wrong order."], "values": {"filled_shells": {"Zr 4d": {"electrons_per_atom": 3.2, "centre_eV": -2.26, "lower_mark_eV": -5.4, "upper_mark_eV": -0.4}, "Co 3d": {"electrons_per_atom": 7.8, "centre_eV": -2.58, "lower_mark_eV": -4.4, "upper_mark_eV": -0.8}, "Ge 4s": {"electrons_per_atom": 1.4, "centre_eV": -9.82, "lower_mark_eV": -10.7, "upper_mark_eV": -5.0}, "Ge 4p": {"electrons_per_atom": 3.3, "centre_eV": -3.9, "lower_mark_eV": -6.1, "upper_mark_eV": -0.8}}, "states_at_the_fermi_level_per_eV_per_atom": 0.76, "mean_states_per_eV_per_atom_in_ranges_from_the_fermi_level": {"−1.5 to 0 eV": 0.98, "−0.3 to 0 eV": 0.61, "0 to 0.3 eV": 0.78, "0 to 1.5 eV": 0.82}, "shares_at_the_fermi_level_percent": {"Co 3d": 54, "Zr 4d": 31, "Ge 4p": 5, "the rest": 10}, "states_at_the_fermi_level_per_eV_per_atom_of_its_element": {"Zr 4d": 0.85, "Co 3d": 0.74, "Ge 4s": 0.007, "Ge 4p": 0.22}}, "structure": {"cell": {"a": 8.595}, "sites": [["Zr", "12e", 0.284, 0, 0], ["Co", "24h", 0, 0.3418, 0.3418], ["Ge", "8c", 0.25, 0.25, 0.25]], "relaxed_in": "r²SCAN", "starting_structure": "a calculated one from the Alexandria database"}, "ground_state": {"method": "r²SCAN", "program": "our DFT code", "energy_above_hull_meV_per_atom": 74, "magnetic_order": "ferromagnetic"}, "notes_on_the_results": {"notes": ["Within 1.5 eV of the Fermi level the density of states, per eV and atom and averaged over about 0.1 eV, is highest (1.55) at −1.35 eV. Within 1.5 eV of the Fermi level it is lowest (0.52) at +0.80 eV."]}, "run_times": {"this_property": ["Our DFT code, r²SCAN single point with density of states (22 atoms, 6×6×6 k-mesh, 11×11×11 k-mesh for the density of states, spin-polarised): 2.0 min on 16 vCPUs (Intel Xeon)."]}}